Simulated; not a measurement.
{"formula": "BaVS3", "space_group": "Cc", "property": "dielectric response", "method": {"name": "r²SCAN finite displacements for the vibrations and the Born charges, by forces and Berry phases, and HSE06 perturbation theory for the electronic permittivity, at 0 K, in its magnetic order and averaged over that order's domains", "program": "dft", "known_error": "In our tests of this method on magnetic insulators in which HSE06 gave a value, most of them with a U, the electronic permittivity was typically 5% from the measured one (12 crystals, whose mean errors reached 10%), and the static one typically 7% (15, many measured at room temperature, whose mean errors reached 21%)."}, "notes": ["Perturbation theory here doesn't take r²SCAN with spin, so the electronic permittivity is HSE06's, on the same structure.", "The indices and the reflectance, at normal incidence, hold well below the gap and above the vibrations, and the polarisability is by Clausius and Mossotti's relation. A single permittivity is a mean over directions, and the single index and the reflectance follow from the mean electronic permittivity. The principal indices are listed lowest first, and the birefringence is their spread.", "Tensors have x along a and y in the plane of a and b, and a Born tensor is that of the atom at its site's listed position, with a row for each direction of the field. An element's sites are numbered in the structure's order.", "The listed frequencies are harmonic, at Γ and transverse, with each degenerate set given once. Stability away from Γ wasn't calculated.", "The static permittivity is for a cell that keeps its shape, so it leaves out any part from a piezoelectric strain.", "The remaining notes are on the crystal's structure and ground state.", "r²SCAN can choose the wrong magnetic order, or give one to a crystal that really has none."], "caution": "Some of these results are doubtful; see the notes after them.", "values": {"static_permittivity": 15.7, "electronic_permittivity": 6.5, "ionic_permittivity": 9.22, "refractive_index": 2.55, "principal_refractive_indices": [2.361, 2.546, 2.726], "birefringence": 0.366, "reflectance_below_the_gap": 0.19, "electronic_polarisability_Å3_per_formula_unit": 18.3, "static_permittivity_tensor": [[14.4, 0, -1.4], [0, 18.3, 0], [-1.4, 0, 14.4]], "electronic_permittivity_tensor": [[5.63, 0, -0.32], [0, 6.48, 0], [-0.32, 0, 7.38]], "born_charges_e": [{"site": "Ba", "mean": 3.05, "tensor": [[3.09, 0.02, 0.3], [0.14, 3.26, -0.14], [0.16, 0.11, 2.79]]}, {"site": "V", "mean": 2.41, "tensor": [[1.65, 0.04, -0.19], [-0.14, 2.65, -0.1], [-0.09, -0.23, 2.92]]}, {"site": "S1", "mean": -1.76, "tensor": [[-1.05, 0.1, 0.17], [0.25, -2.87, -0.82], [0.2, -0.73, -1.36]]}, {"site": "S2", "mean": -1.85, "tensor": [[-1.8, 0.46, -0.26], [0.66, -1.52, 0.26], [-0.2, -0.14, -2.22]]}, {"site": "S3", "mean": -1.84, "tensor": [[-1.89, 0.42, -0.03], [0.67, -1.53, 0.46], [-0.07, 0.72, -2.12]]}], "infrared_active_frequencies_cm-1": [50, 61, 65, 75, 82, 92, 99, 111, 125, 134, 153, 179, 188, 201, 206, 216, 247, 252, 278, 306, 316, 324, 351, 378, 379, 461, 474], "permittivity_that_each_adds": [0.68, 1.21, 0.52, 0.9, 0.82, 1.43, 1.51, 0.66, 0.04, 0.1, 0.01, 0.01, 0.01, 0.0, 0.01, 0.01, 0.0, 0.0, 0.0, 0.62, 0.02, 0.01, 0.0, 0.18, 0.23, 0.06, 0.18], "other_optical_frequencies_cm-1": [], "highest_polar_longitudinal_frequency_cm-1": 498}, "measured": ["Measured on BaVS3 (P63/mmc): highest zone-centre phonon 365 cm⁻¹ (single crystal, 280 K, Raman scattering).", "Measured on BaVS3 (P63/mmc): highest zone-centre phonon 366 cm⁻¹ (single crystal, Raman scattering at room temperature)."], "structure": {"cell": {"a": 6.882, "b": 11.819, "c": 5.922, "beta": 99.84}, "sites": [["Ba", "4a", 0, 0.1703, 0], ["V", "4a", 0.0161, 0.457, 0.6855], ["S", "4a", 0.017, 0.2975, 0.5146], ["S", "4a", 0.2461, 0.4381, 0.0302], ["S", "4a", 0.2834, 0.0593, 0.4337]], "relaxed_in": "r²SCAN", "starting_structure": "a calculated one from the Materials Project"}, "ground_state": {"method": "r²SCAN", "program": "dft", "energy_above_hull_meV_per_atom": 6, "magnetic_order": "ferromagnetic"}, "notes_on_the_results": {"notes": ["Of the 9.22 that the ions add to the mean permittivity, 1.51 comes from the vibration at 99 cm⁻¹ (kinetic energy 42% S, 39% Ba and 19% V), 1.43 from that at 92 cm⁻¹ (64% Ba, 25% S and 11% V) and 1.21 from that at 61 cm⁻¹ (71% Ba and 19% S). The lowest vibration that adds 0.1 or more is at 50 cm⁻¹ (74% Ba and 24% S), and adds 0.68. The polar vibrations' mean frequency, weighted by what each adds and taken over inverse squares, is 81 cm⁻¹.", "The lowest optical vibration's kinetic energy is 74% Ba and 24% S, and the highest one's 55% S and 45% V.", "Where the gap without exact exchange is narrow or closed, as it is here, HSE06's electronic permittivity can be far off.", "Whether it has a gap depends on its magnetic state, since it is a metal in at least one other that was tried.", "For comparison, the crystal was relaxed again and calculated wholly in PBEsol, with a U of 2.4 eV on V. Its volume there is 8.3% smaller. Its gap on the k-mesh is then 0.48 eV. That gives a mean electronic permittivity of 11.57 and a static one of 23.9, with the lowest vibration at 51 cm⁻¹. That relaxation, and any run in PBEsol with phonons or Berry phases, count in this record's times, but not in its values.", "The remaining notes are on the crystal's structure and ground state.", "The crystal's relaxation began in space group C222_1 with 10 atoms in the primitive cell, and didn't keep that symmetry.", "Without a U, the gap in r²SCAN of a compound with moments on an open d shell can be several times too narrow."]}, "run_times": {"this_property": ["r²SCAN finite-difference Γ-point phonons with their ground state (10 atoms, 210 k-points, spin-polarised): 22 min on 16 vCPUs (Intel Xeon).", "r²SCAN single point with Berry-phase polarisation, 61 runs (10 atoms, 252 k-points, spin-polarised): 32 to 85 s each on 16 vCPUs (Intel Xeon), summing to 53 min.", "HSE06 single point (10 atoms, 36 k-points, spin-polarised): 65 s on 16 vCPUs (Intel Xeon).", "HSE06 DFPT permittivity and Born charges with their ground state (10 atoms, 36 k-points, further k-points of its own for the field's response, spin-polarised): 11 min on 32 vCPUs (Intel Xeon).", "PBEsol+U single point, 4 runs (20 atoms, spin-polarised): from 15 s (12 k-points, light settings) to 42 s (24 k-points) on 4 vCPUs (AMD EPYC), summing to 1.8 min.", "PBEsol+U single point, 2 runs (spin-polarised): 20 s (10 atoms, 210 k-points) and 40 s (20 atoms, 96 k-points) on 16 vCPUs (AMD EPYC).", "PBEsol+U search for the lowest filling of the orbitals, 2 runs (20 atoms, spin-polarised, light settings): 27 s (12 k-points) and 53 s (8 k-points) on 4 vCPUs (AMD EPYC).", "PBEsol+U relaxation, 2 runs (20 atoms, spin-polarised): 41 s (60 k-points, 3 steps) and 43 s (24 k-points, 11 steps) on 16 vCPUs (AMD EPYC).", "PBEsol+U single point with band energies, 2 runs (10 atoms, 210 k-points, spin-polarised): 22 s (bands at 24 k-points) and 42 s (bands at 315 k-points) on 16 vCPUs (AMD EPYC).", "PBEsol+U DFPT Γ-point phonons, permittivity and Born charges with their ground state (10 atoms, 210 k-points, further k-points of its own for the field's response, spin-polarised): 9.9 min on 16 vCPUs (Intel Xeon).", "Together these used 30 vCPU-hours."]}}